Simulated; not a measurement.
{"formula": "Sr3US6", "space_group": "R-3c", "property": "lattice thermal conductivity", "of": {"temperature_K": 600}, "method": {"name": "the phonons' Boltzmann equation with three-phonon, four-phonon and isotope scattering, and wave-like tunnelling between branches, on forces from r²SCAN+rVV10", "program": "The DFT code, phono3py 4.13 and FourPhonon 1.3, with our own scripts for the force constants", "known_error": "In our test of r²SCAN near 300 K on 7 crystals with such strongly damped phonons, it was typically a factor of 1.4 from the measured value, and mostly too low."}, "notes": ["The crystal is taken as perfectly ordered, and any mixing of its elements on one kind of site, as in a solid solution, would usually lower the conductivity, and greatly if their masses differ widely.", "The conductivity is a mean over directions, for the perfect lattice as it is at 0 K, whether or not that survives to this temperature.", "The force constants were fitted to the forces in 70 randomly displaced supercells, with Born charges found by perturbation theory with r²SCAN.", "The strongest bonds set the cubic forces' share, which says little of a loosely held atom.", "The carriers' medians are weighted by the heat that each mode carries, and that of the free path needn't be the product of the other two. These medians follow whichever modes still carry the heat, so more scattering can raise them.", "Branches are counted from the lowest at each wavevector.", "The phonons' mesh has 375 wavevectors, and a listed mode's share of the heat is that of all its equivalent wavevectors together. The modes nearest Γ also stand for the longer waves that the mesh misses, so their shares, and those of the lowest frequencies, depend on the mesh.", "Tunnelling between branches is in the conductivity, and is left out of the shares of the heat and of the medians.", "Wavevectors q are in the reciprocal axes of the conventional cell.", "The vibrations are calculated without spin–orbit coupling, which can shift them with such heavy atoms.", "The remaining notes are on the crystal's structure and ground state.", "With spin–orbit coupling a gap in r²SCAN+rVV10 is usually too narrow, so it needn't be nearer the real one than the gap without."], "caution": "Some of these results are doubtful; see the notes after them.", "values": {"conductivity_W_per_m_K": 0.93, "conductivity_by_axis_W_per_m_K": {"a": 1.0, "b": 1.0, "c": 0.78}, "isotopically_pure_conductivity_W_per_m_K": 0.93, "conductivity_in_100_nm_grains_W_per_m_K": 0.82, "conductivity_by_axis_within_one_100_nm_grain_W_per_m_K": {"a": 0.91, "b": 0.91, "c": 0.64}, "frequency_below_which_heat_is_carried_in_100_nm_grains_cm-1": {"50%": 43, "90%": 289}, "percent_of_heat_by_the_lowest_three_branches_in_100_nm_grains": 62, "lattice_thermal_diffusivity_mm2_per_s": 0.61, "isochoric_heat_capacity_MJ_per_m3_K": 1.51, "heat_carriers": {"median_free_path_nm": 11, "median_speed_km_per_s": 2.0, "median_lifetime_ps": 3.9, "percent_of_heat_capacity_that_carries_half_the_heat": 0.92}, "frequency_below_which_heat_is_carried_cm-1": {"50%": 37, "90%": 177}, "percent_of_heat_by_frequency_cm-1": {"0 to 50": 63, "50 to 100": 21, "100 to 150": 5, "150 to 200": 2, "200 to 250": 0, "250 to 300": 2, "300 to 350": 7, "over 350": 1}, "percent_of_heat_by_branch": {"1": 22, "2": 21, "3": 25, "4": 7, "5": 2, "6": 2, "7 to 60": 22}, "modes_that_carry_the_most_heat": [{"branch": 3, "at": "q = (1/5, 0, 0)", "equivalent_wavevectors": 6, "frequency_cm-1": 29, "speed_km_per_s": 4.3, "lifetime_ps": 7.2, "percent_of_heat": 4.9}, {"branch": 2, "at": "q = (1/5, 0, 0)", "equivalent_wavevectors": 6, "frequency_cm-1": 15, "speed_km_per_s": 2.2, "lifetime_ps": 22, "percent_of_heat": 4.0}, {"branch": 3, "at": "q = (0, 0, 1/5)", "equivalent_wavevectors": 2, "frequency_cm-1": 16, "speed_km_per_s": 3.2, "lifetime_ps": 41, "percent_of_heat": 3.8}, {"branch": 3, "at": "q = (1/5, 0, 1/5)", "equivalent_wavevectors": 6, "frequency_cm-1": 33, "speed_km_per_s": 3.8, "lifetime_ps": 7.5, "percent_of_heat": 3.2}, {"branch": 3, "at": "q = (0, 1/5, 1/5)", "equivalent_wavevectors": 6, "frequency_cm-1": 35, "speed_km_per_s": 4.1, "lifetime_ps": 6.2, "percent_of_heat": 3.0}, {"branch": 1, "at": "q = (0, 1/5, 1/5)", "equivalent_wavevectors": 6, "frequency_cm-1": 16, "speed_km_per_s": 2.0, "lifetime_ps": 20, "percent_of_heat": 2.5}, {"branch": 1, "at": "q = (1/5, 0, 0)", "equivalent_wavevectors": 6, "frequency_cm-1": 15, "speed_km_per_s": 2.3, "lifetime_ps": 12, "percent_of_heat": 2.3}, {"branch": 1, "at": "q = (1/5, 0, 1/5)", "equivalent_wavevectors": 6, "frequency_cm-1": 18, "speed_km_per_s": 2.2, "lifetime_ps": 14, "percent_of_heat": 2.0}], "heat_capacity_weighted_anharmonic_linewidth_percent_of_frequency": 5.5, "cubic_forces_at_classical_thermal_displacements_percent_of_harmonic": 24, "four_phonon_percent_of_heat_carrying_phonons_scattering": 11, "tunnelling_percent_of_conductivity": 28}, "structure": {"cell": {"a": 11.618, "c": 13.832}, "sites": [["Sr", "18e", 0.3712, 0, 0.25], ["U", "6b", 0, 0, 0], ["S", "36f", 0.0297, 0.1929, 0.3954]], "relaxed_in": "r²SCAN+rVV10", "starting_structure": "a calculated one from the Alexandria database"}, "ground_state": {"method": "r²SCAN+rVV10", "program": "dft", "energy_above_hull_meV_per_atom": 44, "magnetic_order": "none"}, "notes_on_the_results": {"notes": ["The conductivity would be 10% higher without four-phonon scattering, and unchanged in the relaxation-time approximation.", "Our own correction for the longest sound waves, which phono3py's mesh samples poorly, gives 9% of the conductivity.", "The grains' walls are taken to scatter every phonon. The conductivity in grains includes 0.26 W/(m K) of tunnelling, which was calculated again with the walls' scattering added to the modes' widths. The values by axis within one grain include tunnelling.", "Tunnelling isn't calculated again for the mean values without four-phonon scattering and with one isotope of each element, but is held at 0.26 W/(m K).", "By the fitted force constants, the lowest optical mode at Γ is 57 cm⁻¹, with 60% of its kinetic energy on U, 22% on Sr and 18% on S; and the lowest mode of the waves that double the cell, at q = (1/2, 0, 1/2), is 41 cm⁻¹, with 37% of its kinetic energy on Sr, 37% on U and 25% on S. A mode can be low because its atoms are heavy, so these shares needn't show which atom is held most loosely.", "At 600 K its phonons are strongly damped. Heat then also shifts their frequencies, which is left out, and can change the value by a third or more.", "A separate calculation of its harmonic spectrum, by frozen waves, found no imaginary mode at its own wavevectors.", "The remaining notes are on the crystal's structure and ground state.", "At its size, the gap in r²SCAN+rVV10 is typically 20 to 40% too narrow, by our tests, and can be under half the real one."]}, "run_times": {"this_property": ["Drawing of randomly displaced supercells: 2 s on 4 vCPUs (Intel Xeon).", "r²SCAN+rVV10 single point, 74 runs: from 7 s (60 atoms, 4 k-points) to 96 s (100 atoms, 2×2×2 k-mesh) on 16 vCPUs, summing to 38 min.", "r²SCAN DFPT permittivity and Born charges with their ground state (20 atoms, 54 k-points, 96-point k-mesh for the field's response in a reduced basis): 4.6 min on 16 vCPUs (Intel Xeon).", "phono3py and FourPhonon, phonon Boltzmann transport with three-phonon scattering and randomly sampled four-phonon processes, after a fit of force constants to given forces (20 atoms, 375 three-phonon q-points): 4.2 min on 16 vCPUs (AMD EPYC).", "Together these used 12 vCPU-hours."]}}